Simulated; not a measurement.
{"series": "Conductors on both sides of about 28 O atoms per nm²", "what_changes": "the conductor", "about": "These values are gathered from the members' own records, and the series may have further members that aren't given here. A pair of members is compared in the methods that have both. The methods disagree on it if two put it in opposite orders, each by more than any stated margin, and it's otherwise too close to tell if one is within that margin. Signs are counted likewise. A percentage is null where the mean size is within the margin. Agreement between methods doesn't show that they're right.", "quantities": [{"quantity": "the specific resistance at 300 K, in fΩ m²", "methods_and_checks": ["Landauer transmission at zero bias between perfect leads, by plane-wave DFT, with every method on one structure. The value is 1/G − (1/G₁ + 1/G₂)/2, where G₁ and G₂ are the ballistic conductances of the two leads alone. A join with foreign atoms is in the lowest form that was found with the conductors' faces free to rearrange, and not as a process would leave it. Leads of one conductor are aligned or twinned, so their clean join has no ordinary grain boundary and little or no resistance, whereas two conductors' has its own. Its values can differ twofold between nearly tied forms, or between repeats. This method missed its lab check. On sharp joins of 27 pairs of elemental metals, the main method differed from the resistances measured in cold, mostly sputtered multilayers by a factor of 1.8 on average, with 16 too high, and several off by over threefold. A magnet counted by a quarter of the sum of its two spins' resistances. Without the 4 pairs that mix most in those samples the mean factor was 1.6. Where two pairs' measurements differ by over 75%, it ordered them rightly 83% of the time. Through a layer of h-BN it was many orders of magnitude under the one measurement, whose transferred sheet may not have been in clean contact. We found no usable measurement for a conducting liner, a residue or a compound's join."], "members": [{"member": "Cu(111)", "note": "It has 28.6 per nm². From the bottom up, the repeat's layers of atoms around the O are 12 Cu / 12 Cu / 8 Cu + 3 O (over 1.1 Å) / 4 O / 8 Cu / 4 O / 8 Cu / 4 O / 8 Cu / 4 O / 12 Cu / 12 Cu, with 2.0, 2.1, 1.2, 1.1, 1.1, 1.1, 1.1, 1.1, 1.1, 1.4 and 2.0 Å between their mean heights. The plane there that the fewest bonds between the leads' atoms cross has 2% as many as in the lower crystal, counting a bond as fading from 2.6 to 2.91 Å. Other forms, in r²SCAN: 57.4 (0.00 J/m² higher) and 45.3 (0.01 J/m² higher).", "r²SCAN": 71.8, "PBEsol": 53.6, "LAK": 84.1}, {"member": "Al-terminated CuAl2(110)", "note": "It has 27.8 per nm². From the bottom up, the repeat's layers of atoms around the O are 9 Cu + 3 Al (over 1.0 Å) / 8 O + 6 Al (over 1.3 Å) / 9 Al + 9 O (over 2.3 Å) / 1 Al / 6 Cu + 2 Al / 3 Al, with 2.8, 2.9, 2.4, 0.7 and 0.9 Å between their mean heights. One plane there is crossed by no bond of under 2.94 Å between the leads' atoms. In r²SCAN, PBEsol and LAK: a crystal's potential in the slab strays from its bulk's by over 0.15 eV somewhere, so the slab may be too short. In r²SCAN, PBEsol and LAK: under 1% of the channels pass, so this is tunnelling, for which the method gives only trends and orders of magnitude. Other forms, in r²SCAN: 360 (0.01 J/m² higher) and 352 (0.03 J/m² higher).", "r²SCAN": 365.0, "PBEsol": 208.0, "LAK": 434.0}, {"member": "Al3Sc(111)", "note": "It has 27.7 per nm². From the bottom up, the repeat's layers of atoms around the O are 9 Al + 3 Sc / 9 Al / 3 O / 9 O / 3 Sc / 3 Sc / 9 O / 3 O / 9 Al / 9 Al + 3 Sc, with 2.4, 0.6, 0.5, 1.1, 0.5, 1.1, 0.5, 0.6 and 2.4 Å between their mean heights. The plane there that the fewest bonds between the leads' atoms cross has 14% as many as in the lower crystal, counting a bond as fading from 2.98 to 3.32 Å. In r²SCAN, PBEsol and LAK: under 1% of the channels pass, so this is tunnelling, for which the method gives only trends and orders of magnitude.", "r²SCAN": 280.0, "PBEsol": 209.0, "LAK": 325.0}, {"member": "C54 TiSi2(001)", "note": "It has 28.8 per nm². From the bottom up, the repeat's layers of atoms around the O are 6 Si + 3 Ti / 6 Si + 3 Ti / 3 Ti + 2 O + 2 Si / 11 O + 5 Si + 1 Ti (over 2.9 Å) / 3 O + 1 Si / 2 Si + 1 O + 1 Ti / 6 Si + 3 Ti, with 2.1, 2.0, 2.8, 2.1, 1.8 and 1.9 Å between their mean heights. One plane there is crossed by no bond of under 2.93 Å between the leads' atoms. r²SCAN's resistance is with spin, and with moments of up to 0.2 μB at or near the join. Without spin the same structure has 1010 fΩ m² (19% less). PBEsol and LDA lost those moments, which may be an artefact of r²SCAN, so the value without spin is the one to compare across methods. In r²SCAN, PBEsol and LDA: under 1% of the channels pass, so this is tunnelling, for which the method gives only trends and orders of magnitude. In PBEsol and LDA: some or all of the moments that the run started with faded. The largest moment between the leads is 0.2 μB in r²SCAN, 0.0 μB in PBEsol and 0.0 μB in LDA. Other forms, in r²SCAN: 1.15e+03 (0.03 J/m² higher) and 1.84e+03 (0.05 J/m² higher, and with no moments).", "r²SCAN": 1260.0, "PBEsol": 723.0, "LDA": 690.0}, {"member": "CoSi(001)", "note": "It has 28.6 per nm². From the bottom up, the repeat's layers of atoms around the O are 4 Co + 4 Si / 4 Co + 4 Si / 10 Co + 8 Si + 2 O (over 2.2 Å) / 7 O + 1 Si (over 0.9 Å) / 13 O + 8 Si + 1 Co (over 3.1 Å) / 11 Co + 5 Si (over 1.2 Å) / 4 Co + 4 Si, with 0.8, 2.3, 2.3, 2.3, 3.7 and 1.9 Å between their mean heights. One plane there is crossed by no bond of under 2.64 Å between the leads' atoms. r²SCAN's resistance is with spin, and with moments of up to 2.0 μB at or near the join. Without spin the same structure has 2560 fΩ m² (92% less), though that slab has about 15 Å of each crystal, k-points that span 57 Å and Fermi–Dirac occupations at 300 K. PBEsol and LDA kept moments too, so the value without spin needn't be the truer one. In r²SCAN, PBEsol and LDA: a crystal's potential in the slab strays from its bulk's by over 0.15 eV somewhere, so the slab may be too short. In r²SCAN, PBEsol and LDA: a crystal has few channels. In r²SCAN, PBEsol and LDA: under 1% of the channels pass, so this is tunnelling, for which the method gives only trends and orders of magnitude. In r²SCAN, PBEsol and LDA: the program recommends a higher cutoff, though in four stacks with CoSi one that was 1.6 times as high changed PBEsol's resistance by under 0.3%. In PBEsol and LDA: some or all of the moments that the run started with faded. The largest moment between the leads is 2.0 μB in r²SCAN, 1.7 μB in PBEsol and 1.6 μB in LDA. Other forms, in r²SCAN: 1.44e+04 (0.05 J/m² higher) and 1.12e+04 (0.13 J/m² higher).", "r²SCAN": 33000.0, "PBEsol": 2200.0, "LDA": 2190.0}, {"member": "Ir(111)", "note": "It has 27.8 per nm². From the bottom up, the repeat's layers of atoms around the O are 9 Ir / 9 Ir / 8 O / 5 Ir / 8 O / 9 Ir / 9 Ir, with 2.2, 2.0, 1.1, 1.1, 2.0 and 2.2 Å between their mean heights. One plane there is crossed by no bond of under 3.13 Å between the leads' atoms. Other forms, in r²SCAN: 1.03 (0.00 J/m² higher) and 0.913 (0.03 J/m² higher).", "r²SCAN": 1.01, "PBEsol": 0.942, "LAK": 1.09, "PBEsol+SOC": 1.06}, {"member": "Mo(001)", "note": "It has 28.5 per nm². From the bottom up, the repeat's layers of atoms around the O are 6 Mo / 6 Mo / 6 Mo + 2 O / 6 O + 4 Mo / 6 O + 3 Mo / 6 Mo + 3 O / 6 Mo / 6 Mo, with 1.6, 1.7, 1.8, 2.1, 1.8, 1.8 and 1.6 Å between their mean heights. One plane there is crossed by no bond of under 3.14 Å between the leads' atoms. r²SCAN's resistance is with spin, and with moments of up to 0.8 μB at or near the join. Without spin the same structure has 8.92 fΩ m² (16% less). PBEsol kept moments too, so the value without spin needn't be the truer one. In LDA: some or all of the moments that the run started with faded. The largest moment between the leads is 0.8 μB in r²SCAN, 0.5 μB in PBEsol and 0.0 μB in LDA. Other forms, in r²SCAN: 13.3 (0.03 J/m² higher) and 12.2 (0.06 J/m² higher, and with no moments)."}, {"member": "Mo(110)", "note": "It has 28.5 per nm². From the bottom up, the repeat's layers of atoms around the O are 8 Mo / 8 Mo / 8 O / 2 Mo / 8 O / 8 Mo / 8 Mo, with 2.2, 1.3, 1.4, 1.4, 1.3 and 2.2 Å between their mean heights. The plane there that the fewest bonds between the leads' atoms cross has 12% as many as in the lower crystal, counting a bond as fading from 2.81 to 3.14 Å. r²SCAN's resistance is with spin, and with moments of up to 1.5 μB at or near the join. Without spin the same structure has 6.31 fΩ m² (54% less). PBEsol and LDA lost those moments, which may be an artefact of r²SCAN, so the value without spin is the one to compare across methods. In PBEsol and LDA: some or all of the moments that the run started with faded. The largest moment between the leads is 1.5 μB in r²SCAN, 0.0 μB in PBEsol and 0.0 μB in LDA. Other forms, in r²SCAN: 17.5 (0.00 J/m² higher) and 10.5 (0.08 J/m² higher).", "r²SCAN": 13.6, "PBEsol": 5.77, "LDA": 5.7}, {"member": "MoSi2(110)", "note": "It has 28.2 per nm². From the bottom up, the repeat's layers of atoms around the O are 8 Si + 4 Mo / 6 Si + 4 Mo / 1 Mo / 1 O / 8 O + 3 Si (over 1.7 Å) / 11 O + 7 Si (over 2.5 Å) / 2 Mo / 6 Si + 4 Mo, with 2.2, 0.6, 0.7, 1.9, 2.6, 3.1 and 0.6 Å between their mean heights. One plane there is crossed by no bond of under 2.68 Å between the leads' atoms. In r²SCAN, PBEsol and LAK: a crystal has few channels. In r²SCAN, PBEsol and LAK: under 1% of the channels pass, so this is tunnelling, for which the method gives only trends and orders of magnitude. Other forms, in r²SCAN: 5.46e+03 (0.02 J/m² higher, and with moments of up to 0.4 μB) and 4.36e+03 (0.07 J/m² higher, and with moments of up to 0.9 μB).", "r²SCAN": 11300.0, "PBEsol": 6320.0, "LAK": 9690.0}, {"member": "NiAl(110)", "note": "It has 27.6 per nm². From the bottom up, the repeat's layers of atoms around the O are 8 Ni + 2 Al / 4 Al / 16 O + 6 Al (over 3.1 Å) / 4 Al / 9 Ni + 1 Al, with 2.0, 2.2, 2.2 and 2.0 Å between their mean heights. The plane there that the fewest bonds between the leads' atoms cross has 4% as many as in the lower crystal, counting a bond as fading from 2.55 to 2.85 Å. r²SCAN's resistance is with spin, and with moments of up to 0.5 μB at or near the join. Without spin the same structure has 171 fΩ m² (1% more). PBEsol and LDA lost those moments, which may be an artefact of r²SCAN, so the value without spin is the one to compare across methods. In r²SCAN, PBEsol and LDA: under 1% of the channels pass, so this is tunnelling, for which the method gives only trends and orders of magnitude. In PBEsol and LDA: some or all of the moments that the run started with faded. The largest moment between the leads is 0.5 μB in r²SCAN, 0.0 μB in PBEsol and 0.0 μB in LDA. Other forms, in r²SCAN: 164 (0.03 J/m² higher) and 101 (0.05 J/m² higher, and with no moments).", "r²SCAN": 169.0, "PBEsol": 122.0, "LDA": 121.0}, {"member": "NiSi(010)", "note": "It has 28.1 per nm². From the bottom up, the repeat's layers of atoms around the O are 4 Ni + 4 Si / 5 Ni + 4 Si (over 1.0 Å) / 2 O / 1 O / 8 O + 5 Si (over 2.1 Å) / 5 O + 1 Si (over 1.1 Å) / 7 Ni + 5 Si (over 1.6 Å) / 7 Ni + 4 Si (over 1.7 Å), with 1.7, 1.7, 0.7, 1.6, 2.1, 2.3 and 2.2 Å between their mean heights. One plane there is crossed by no bond of under 2.6 Å between the leads' atoms. In r²SCAN, PBEsol and LAK: under 1% of the channels pass, so this is tunnelling, for which the method gives only trends and orders of magnitude. Other forms, in r²SCAN: 1.41e+03 (0.01 J/m² higher) and 2.97e+03 (0.05 J/m² higher).", "r²SCAN": 985.0, "PBEsol": 688.0, "LAK": 881.0}, {"member": "Rh(111)", "note": "It has 28.4 per nm². From the bottom up, the repeat's layers of atoms around the O are 9 Rh / 9 Rh / 7 O / 7 Rh / 7 O / 7 Rh + 2 O / 9 Rh / 9 Rh, with 2.2, 2.0, 1.0, 1.0, 2.1, 2.2 and 2.2 Å between their mean heights. One plane there is crossed by no bond of under 3.09 Å between the leads' atoms. Other forms, in r²SCAN: 5.24 (0.02 J/m² higher).", "r²SCAN": 5.23, "PBEsol": 3.15, "LAK": 7.76}, {"member": "Ru(0001)", "note": "It has 28.1 per nm². From the bottom up, the repeat's layers of atoms around the O are 9 Ru / 9 Ru / 7 O / 9 O / 9 Ru / 9 Ru, with 2.2, 1.2, 2.7, 1.2 and 2.2 Å between their mean heights. One plane there is crossed by no bond of under 3.04 Å between the leads' atoms. In r²SCAN, PBEsol and LAK: under 1% of the channels pass, so this is tunnelling, for which the method gives only trends and orders of magnitude. Other forms, in r²SCAN: 301 (0.02 J/m² higher) and 89.5 (0.03 J/m² higher).", "r²SCAN": 257.0, "PBEsol": 223.0, "LAK": 241.0}, {"member": "RuAl(110)", "note": "It has 28.6 per nm². From the bottom up, the repeat's layers of atoms around the O are 9 Ru / 1 Ru / 6 Al / 9 O / 6 Al / 9 O (over 0.6 Å) / 6 Al / 9 Ru + 1 Al, with 0.6, 1.6, 1.1, 1.1, 1.1, 1.1 and 2.1 Å between their mean heights. The plane there that the fewest bonds between the leads' atoms cross has 4% as many as in the lower crystal, counting a bond as fading from 2.66 to 2.97 Å. r²SCAN's resistance is with spin, and with moments of up to 0.6 μB at or near the join. Without spin the same structure has 270 fΩ m² (9% less). PBEsol and LDA lost those moments, which may be an artefact of r²SCAN, so the value without spin is the one to compare across methods. In r²SCAN, PBEsol and LDA: under 1% of the channels pass, so this is tunnelling, for which the method gives only trends and orders of magnitude. In PBEsol and LDA: some or all of the moments that the run started with faded. The largest moment between the leads is 0.6 μB in r²SCAN, 0.0 μB in PBEsol and 0.0 μB in LDA. Other forms, in r²SCAN: 270 (0.01 J/m² higher) and 130 (0.02 J/m² higher).", "r²SCAN": 296.0, "PBEsol": 180.0, "LDA": 178.0}, {"member": "Si-terminated CoSi2(111)", "note": "It has 27.8 per nm². From the bottom up, the repeat's layers of atoms around the O are 5 Co / 5 Co + 5 Si (over 0.7 Å) / 5 Si / 4 O / 1 Si / 4 O + 2 Si / 2 O + 1 Si / 7 O + 3 Si (over 2.0 Å) / 5 Co + 5 Si (over 1.0 Å) / 5 Si / 1 Co, with 1.2, 1.2, 1.6, 0.8, 0.8, 0.9, 1.7, 2.6, 1.1 and 0.8 Å between their mean heights. One plane there is crossed by no bond of under 2.65 Å between the leads' atoms. In r²SCAN, PBEsol and LAK: a crystal's potential in the slab strays from its bulk's by over 0.15 eV somewhere, so the slab may be too short. In r²SCAN, PBEsol and LAK: under 1% of the channels pass, so this is tunnelling, for which the method gives only trends and orders of magnitude. Other forms, in r²SCAN: 1.65e+04 (0.12 J/m² higher).", "r²SCAN": 16500.0, "PBEsol": 12000.0, "LAK": 15200.0}, {"member": "W(110)", "note": "It has 28.2 per nm². From the bottom up, the repeat's layers of atoms around the O are 8 W / 8 W / 8 O / 8 O / 8 W / 8 W, with 2.2, 1.2, 2.7, 1.2 and 2.2 Å between their mean heights. One plane there is crossed by no bond of under 3.16 Å between the leads' atoms.", "r²SCAN": 112.0, "PBEsol": 97.2, "LAK": 106.0, "PBEsol+SOC": 100.0}]}, {"quantity": "the least work of separation that was found, with the foreign atoms free to take either face, in J/m²", "methods_and_checks": ["Plane-wave DFT, at 0 K, with the other methods as single points. A join with foreign atoms is in the lowest form that was found with the conductors' faces free to rearrange, and not as a process would leave it. Leads of one conductor are aligned or twinned, so their clean join has no ordinary grain boundary and little or no resistance, whereas two conductors' has its own. Its values can differ twofold between nearly tied forms, or between repeats. The work of separation is the least that was found for a cut at the join, with the foreign atoms free to take any place on either face, so a fast crack may need more. The leads' atoms only relax after each such move, though that can rebuild a face. None comes from or goes to the bulk on parting, so the faces keep any vacancies of the join. Works of adhesion missed our lab check, on 12 similar pairs, nearly all with Cu. Clean cells at 0 K differed from the measurements, most of which were made hot, by 99% of their size on average (10 too high)."], "members": [{"member": "Cu(111)", "note": "It has 28.6 per nm². From the bottom up, the repeat's layers of atoms around the O are 12 Cu / 12 Cu / 8 Cu + 3 O (over 1.1 Å) / 4 O / 8 Cu / 4 O / 8 Cu / 4 O / 8 Cu / 4 O / 12 Cu / 12 Cu, with 2.0, 2.1, 1.2, 1.1, 1.1, 1.1, 1.1, 1.1, 1.1, 1.4 and 2.0 Å between their mean heights. The plane there that the fewest bonds between the leads' atoms cross has 2% as many as in the lower crystal, counting a bond as fading from 2.6 to 2.91 Å. On parting, 21 Cu of the leads moved by over 1 Å (up to 3.6), and the work includes whatever that rebuilding gains.", "r²SCAN": 1.22, "PBEsol": 1.03, "RPBE": 0.43}, {"member": "Al-terminated CuAl2(110)", "note": "It has 27.8 per nm². From the bottom up, the repeat's layers of atoms around the O are 9 Cu + 3 Al (over 1.0 Å) / 8 O + 6 Al (over 1.3 Å) / 9 Al + 9 O (over 2.3 Å) / 1 Al / 6 Cu + 2 Al / 3 Al, with 2.8, 2.9, 2.4, 0.7 and 0.9 Å between their mean heights. One plane there is crossed by no bond of under 2.94 Å between the leads' atoms. On parting, 1 Al of the leads moved by over 1 Å (up to 1.5), and the work includes whatever that rebuilding gains.", "r²SCAN": 1.92, "PBEsol": 1.93, "RPBE": 1.38}, {"member": "Al3Sc(111)", "note": "It has 27.7 per nm². From the bottom up, the repeat's layers of atoms around the O are 9 Al + 3 Sc / 9 Al / 3 O / 9 O / 3 Sc / 3 Sc / 9 O / 3 O / 9 Al / 9 Al + 3 Sc, with 2.4, 0.6, 0.5, 1.1, 0.5, 1.1, 0.5, 0.6 and 2.4 Å between their mean heights. The plane there that the fewest bonds between the leads' atoms cross has 14% as many as in the lower crystal, counting a bond as fading from 2.98 to 3.32 Å. On parting, 1 Al of the leads moved by over 1 Å (up to 1.9), and the work includes whatever that rebuilding gains.", "r²SCAN": 2.27, "PBEsol": 2.46, "RPBE": 1.76}, {"member": "C54 TiSi2(001)", "note": "It has 28.8 per nm². From the bottom up, the repeat's layers of atoms around the O are 6 Si + 3 Ti / 6 Si + 3 Ti / 3 Ti + 2 O + 2 Si / 11 O + 5 Si + 1 Ti (over 2.9 Å) / 3 O + 1 Si / 2 Si + 1 O + 1 Ti / 6 Si + 3 Ti, with 2.1, 2.0, 2.8, 2.1, 1.8 and 1.9 Å between their mean heights. One plane there is crossed by no bond of under 2.93 Å between the leads' atoms.", "r²SCAN": 1.02, "PBEsol": 0.92, "RPBE": 0.65}, {"member": "CoSi(001)", "note": "It has 28.6 per nm². From the bottom up, the repeat's layers of atoms around the O are 4 Co + 4 Si / 4 Co + 4 Si / 10 Co + 8 Si + 2 O (over 2.2 Å) / 7 O + 1 Si (over 0.9 Å) / 13 O + 8 Si + 1 Co (over 3.1 Å) / 11 Co + 5 Si (over 1.2 Å) / 4 Co + 4 Si, with 0.8, 2.3, 2.3, 2.3, 3.7 and 1.9 Å between their mean heights. One plane there is crossed by no bond of under 2.64 Å between the leads' atoms. On parting, 3 Si of the leads moved by over 1 Å (up to 2.0), and the work includes whatever that rebuilding gains.", "r²SCAN": 0.87, "PBEsol": 0.84, "RPBE": 0.42}, {"member": "Ir(111)", "note": "It has 27.8 per nm². From the bottom up, the repeat's layers of atoms around the O are 9 Ir / 9 Ir / 8 O / 5 Ir / 8 O / 9 Ir / 9 Ir, with 2.2, 2.0, 1.1, 1.1, 2.0 and 2.2 Å between their mean heights. One plane there is crossed by no bond of under 3.13 Å between the leads' atoms.", "r²SCAN": 1.99, "PBEsol": 1.81, "RPBE": 0.78}, {"member": "Mo(001)", "note": "It has 28.5 per nm². From the bottom up, the repeat's layers of atoms around the O are 6 Mo / 6 Mo / 6 Mo + 2 O / 6 O + 4 Mo / 6 O + 3 Mo / 6 Mo + 3 O / 6 Mo / 6 Mo, with 1.6, 1.7, 1.8, 2.1, 1.8, 1.8 and 1.6 Å between their mean heights. One plane there is crossed by no bond of under 3.14 Å between the leads' atoms."}, {"member": "Mo(110)", "note": "It has 28.5 per nm². From the bottom up, the repeat's layers of atoms around the O are 8 Mo / 8 Mo / 8 O / 2 Mo / 8 O / 8 Mo / 8 Mo, with 2.2, 1.3, 1.4, 1.4, 1.3 and 2.2 Å between their mean heights. The plane there that the fewest bonds between the leads' atoms cross has 12% as many as in the lower crystal, counting a bond as fading from 2.81 to 3.14 Å. On parting, 2 Mo of the leads moved by over 1 Å (up to 1.8), and the work includes whatever that rebuilding gains.", "r²SCAN": 1.15, "PBEsol": 0.93, "RPBE": 0.32}, {"member": "MoSi2(110)", "note": "It has 28.2 per nm². From the bottom up, the repeat's layers of atoms around the O are 8 Si + 4 Mo / 6 Si + 4 Mo / 1 Mo / 1 O / 8 O + 3 Si (over 1.7 Å) / 11 O + 7 Si (over 2.5 Å) / 2 Mo / 6 Si + 4 Mo, with 2.2, 0.6, 0.7, 1.9, 2.6, 3.1 and 0.6 Å between their mean heights. One plane there is crossed by no bond of under 2.68 Å between the leads' atoms. On parting, 3 Si of the leads moved by over 1 Å (up to 1.5), and the work includes whatever that rebuilding gains.", "r²SCAN": 0.96, "PBEsol": 0.99, "RPBE": 0.73}, {"member": "NiAl(110)", "note": "It has 27.6 per nm². From the bottom up, the repeat's layers of atoms around the O are 8 Ni + 2 Al / 4 Al / 16 O + 6 Al (over 3.1 Å) / 4 Al / 9 Ni + 1 Al, with 2.0, 2.2, 2.2 and 2.0 Å between their mean heights. The plane there that the fewest bonds between the leads' atoms cross has 4% as many as in the lower crystal, counting a bond as fading from 2.55 to 2.85 Å. On parting, 10 Al of the leads moved by over 1 Å (up to 3.0), and the work includes whatever that rebuilding gains.", "r²SCAN": 2.2, "PBEsol": 2.27, "RPBE": 1.52}, {"member": "NiSi(010)", "note": "It has 28.1 per nm². From the bottom up, the repeat's layers of atoms around the O are 4 Ni + 4 Si / 5 Ni + 4 Si (over 1.0 Å) / 2 O / 1 O / 8 O + 5 Si (over 2.1 Å) / 5 O + 1 Si (over 1.1 Å) / 7 Ni + 5 Si (over 1.6 Å) / 7 Ni + 4 Si (over 1.7 Å), with 1.7, 1.7, 0.7, 1.6, 2.1, 2.3 and 2.2 Å between their mean heights. One plane there is crossed by no bond of under 2.6 Å between the leads' atoms. On parting, 11 Si + 5 Ni of the leads moved by over 1 Å (up to 2.7), and the work includes whatever that rebuilding gains.", "r²SCAN": 0.89, "PBEsol": 0.86, "RPBE": 0.7}, {"member": "Rh(111)", "note": "It has 28.4 per nm². From the bottom up, the repeat's layers of atoms around the O are 9 Rh / 9 Rh / 7 O / 7 Rh / 7 O / 7 Rh + 2 O / 9 Rh / 9 Rh, with 2.2, 2.0, 1.0, 1.0, 2.1, 2.2 and 2.2 Å between their mean heights. One plane there is crossed by no bond of under 3.09 Å between the leads' atoms. On parting, 4 Rh of the leads moved by over 1 Å (up to 1.9), and the work includes whatever that rebuilding gains.", "r²SCAN": 1.37, "PBEsol": 1.0, "RPBE": 0.28}, {"member": "Ru(0001)", "note": "It has 28.1 per nm². From the bottom up, the repeat's layers of atoms around the O are 9 Ru / 9 Ru / 7 O / 9 O / 9 Ru / 9 Ru, with 2.2, 1.2, 2.7, 1.2 and 2.2 Å between their mean heights. One plane there is crossed by no bond of under 3.04 Å between the leads' atoms. A small or negative work, as in r²SCAN, PBEsol and RPBE, is unsure, since these methods have no long-range dispersion and only r²SCAN relaxed the gap. A negative one can mean that the rearranged halves lie lower, or that the faces repel at that gap in that method.", "r²SCAN": 0.07, "PBEsol": -0.0, "RPBE": -0.09}, {"member": "RuAl(110)", "note": "It has 28.6 per nm². From the bottom up, the repeat's layers of atoms around the O are 9 Ru / 1 Ru / 6 Al / 9 O / 6 Al / 9 O (over 0.6 Å) / 6 Al / 9 Ru + 1 Al, with 0.6, 1.6, 1.1, 1.1, 1.1, 1.1 and 2.1 Å between their mean heights. The plane there that the fewest bonds between the leads' atoms cross has 4% as many as in the lower crystal, counting a bond as fading from 2.66 to 2.97 Å. On parting, 13 Al of the leads moved by over 1 Å (up to 3.2), and the work includes whatever that rebuilding gains.", "r²SCAN": 2.25, "PBEsol": 2.48, "RPBE": 1.64}, {"member": "Si-terminated CoSi2(111)", "note": "It has 27.8 per nm². From the bottom up, the repeat's layers of atoms around the O are 5 Co / 5 Co + 5 Si (over 0.7 Å) / 5 Si / 4 O / 1 Si / 4 O + 2 Si / 2 O + 1 Si / 7 O + 3 Si (over 2.0 Å) / 5 Co + 5 Si (over 1.0 Å) / 5 Si / 1 Co, with 1.2, 1.2, 1.6, 0.8, 0.8, 0.9, 1.7, 2.6, 1.1 and 0.8 Å between their mean heights. One plane there is crossed by no bond of under 2.65 Å between the leads' atoms. On parting, 2 Si of the leads moved by over 1 Å (up to 2.9), and the work includes whatever that rebuilding gains.", "r²SCAN": 1.04, "PBEsol": 1.06}, {"member": "W(110)", "note": "It has 28.2 per nm². From the bottom up, the repeat's layers of atoms around the O are 8 W / 8 W / 8 O / 8 O / 8 W / 8 W, with 2.2, 1.2, 2.7, 1.2 and 2.2 Å between their mean heights. One plane there is crossed by no bond of under 3.16 Å between the leads' atoms. A small or negative work, as in r²SCAN, PBEsol and RPBE, is unsure, since these methods have no long-range dispersion and only r²SCAN relaxed the gap. A negative one can mean that the rearranged halves lie lower, or that the faces repel at that gap in that method.", "r²SCAN": 0.09, "PBEsol": 0.0, "RPBE": -0.12}]}]}